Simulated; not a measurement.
{"formula": "Ba3AlBi3", "space_group": "Cmce", "property": "refractive index and optical absorption", "method": {"name": "r²SCAN+rVV10 by independent particles, moved to HSE06's gap, without excitons, local fields, phonons or spin–orbit coupling", "program": "dft", "known_error": "In our test on PbTe, whose gap spin–orbit coupling nearly closes, this method falsely made it a solar cell of 28% efficiency."}, "notes": ["If p, d or f levels of Bi form a band edge, spin–orbit coupling mixes them, which can brighten a weak or forbidden transition, though not one that parity forbids, and can shrink the spread between polarisations.", "The onsets share the error of HSE06's gap. In our tests on 56 compounds of Tl, Pb or Bi, HSE06 without spin–orbit coupling missed the measured gap by 0.5 eV on average, and was usually too wide.", "The remaining notes are on the crystal's structure and ground state.", "The ground state's band edges weren't searched for again with spin–orbit coupling, so its gap with that may be too wide. The ground state's two gaps alone don't show whether spin–orbit coupling has inverted the bands.", "Without spin–orbit coupling, the gap in r²SCAN+rVV10 of a compound of Pb, Bi or Po can be far wider than the real one, as it is in PbTe and Bi₂Te₃.", "With spin–orbit coupling a gap in r²SCAN+rVV10 is usually too narrow, unless the bands are inverted, so it needn't be nearer the real one than the gap without."], "caution": "Some of these results are doubtful; see the notes after them.", "structure": {"cell": {"a": 21.522, "b": 7.311, "c": 14.352}, "sites": [["Ba", "8f", 0, 0.189, 0.1459], ["Ba", "16g", 0.174, 0.1971, 0.8715], ["Al", "8d", 0.4145, 0, 0], ["Bi", "8f", 0, 0.2072, 0.3957], ["Bi", "16g", 0.1599, 0.2037, 0.6214]], "relaxed_in": "r²SCAN+rVV10", "starting_structure": "a calculated one from the Alexandria database"}, "values": {"refractive_index_at_long_wavelengths": 3.33, "electronic_permittivity": 11.1, "refractive_index_at_589_nm": 3.76, "refractive_index_at_589_nm_by_polarisation": {"along a": 3.64, "along b": 3.86, "along c": 3.78}, "birefringence_at_long_wavelengths": 0.166, "birefringence_at_589_nm": 0.222, "abbe_number": null, "onset_of_direct_absorption_at_1_per_μm_eV": 1.04, "onset_above_band_gap_eV": 0.28, "onset_of_direct_absorption_at_10_per_μm_eV": 1.54, "direct_absorption_at_589_nm_per_μm": 26, "efficiency_of_an_ideal_solar_cell_0.5_μm_thick_by_direct_absorption_percent": 20.6}, "ground_state": {"method": "r²SCAN+rVV10", "program": "dft", "energy_above_hull_meV_per_atom": 0, "magnetic_order": "none"}, "notes_on_the_results": {"notes": ["Spin–orbit coupling takes much of HSE06's gap, so this spectrum, which lacks it, may be far from the real one.", "Every transition is moved up by 0.20 eV, which makes the least direct gap 0.76 eV, as in HSE06. That is also its band gap.", "The transition across r²SCAN+rVV10's least direct gap, at Γ, is forbidden or nearly so: its Kane energy 2|p|²/m is under 0.01 eV. The first transition at that point whose mean Kane energy is 1 eV or more lies 0.59 eV higher.", "Some polarisation reaches 1 per μm at 1.01 eV, and at 1.14 eV all of them do, a spread of 0.13 eV. By axis, it is first reached at 1.14 eV along a, 1.06 eV along b and 1.01 eV along c.", "Up to 8 eV, the mean ε₂, smoothed by 0.1 eV, has a peak of 12 at 3.4 eV.", "Light of 589 nm lies above the direct gap, so the index there is the real part of a complex one, which we haven't tested and which can change fast with the wavelength. The mean index doesn't rise from 656 nm to 486, where it is 3.93 and 3.45, so it has no Abbe number.", "Sunlight (AM1.5G) offers 57.2 mA/cm² above the band gap of 0.76 eV, of which a film 500 nm thick on a mirror, with no reflection at its front, absorbs 47.4. With only the radiative loss of a perfect absorber with that gap, a film's efficiency would be 20.6%.", "Spin–orbit coupling, which is left out, narrows the least direct gap by 0.57 eV, and may move the onsets by as much. A solar cell's efficiency could be far from this one.", "Spin–orbit coupling may invert these bands, which would make this spectrum's edge false."]}, "run_times": {"this_property": ["HSE06 single point with band energies (28 atoms, 6 k-points, bands at 4 k-points): 29 s on 32 vCPUs (AMD EPYC).", "r²SCAN+rVV10 single point with independent-particle optics (28 atoms, 45 k-points, 403 bands, k·p interpolation between the k-points): 87 s on 16 vCPUs (AMD EPYC).", "r²SCAN+rVV10 single point with independent-particle optics (28 atoms, 45 k-points, 1 k-point for the optics, 109 empty bands): 56 s on 16 vCPUs (AMD EPYC).", "Together these used 54 vCPU-minutes."]}}